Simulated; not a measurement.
{"formula": "Ca5MgIn6", "space_group": "Immm", "property": "Bader charges", "method": {"name": "r²SCAN, with Bader's analysis of the density", "program": "our DFT code", "known_error": "In our tests on over 100 crystals, our DFT code's and VASP's mean charges of an element differed by 0.01 e in the median, and by about 0.3 e at most, in perchlorates, where our DFT code's match a calculation with all the electrons."}, "notes": ["Sites are numbered by element in the order of the structure's list, and are given only where an element's atoms differ by 0.05 e or more.", "A Bader charge is not an oxidation state: in a salt it's usually smaller, and in an alloy it also counts how the atoms share the space.", "Our own script averages the atoms' charges, and gives any maximum of the density on a bond between two like atoms of a non-metal or metalloid to those atoms.", "Electrons between the atoms, as in an electride, count as an atom's unless the density has a maximum there."], "structure": {"cell": {"a": 5.422, "b": 7.499, "c": 16.105}, "sites": [["Ca", "2a", 0, 0, 0], ["Ca", "4i", 0, 0, 0.321], ["Ca", "4j", 0.5, 0, 0.1614], ["Mg", "2d", 0.5, 0, 0.5], ["In", "4h", 0, 0.2173, 0.5], ["In", "8l", 0, 0.2751, 0.1577]], "relaxed_in": "r²SCAN", "starting_structure": "a calculated one from the Alexandria database"}, "values": {"mean_charges_e": {"Ca": 1.3, "Mg": 1.42, "In": -1.32}, "charges_of_unlike_sites_e": {"In1": -1.17, "In2": -1.39}, "mean_basin_volumes_Å3": {"Ca": 15.6, "Mg": 8.4, "In": 40.2}}, "ground_state": {"method": "r²SCAN", "program": "our DFT code", "energy_above_hull_meV_per_atom": 31, "magnetic_order": "none"}, "run_times": {"this_property": ["Our DFT code, r²SCAN single point with Bader charges (12 atoms, 243 k-points): 32 s on 4 vCPUs (AMD EPYC)."]}}